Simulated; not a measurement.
{"series": "Loss of an alkene from NiPr2 in MH(NiPr2), in the gas", "what_changes": "the central atom, M", "about": "These values are gathered from the members' own records, and the series may have further members that aren't given here. A pair of members is compared in the methods that have both. The methods disagree on it if two put it in opposite orders, each by more than any stated margin, and it's otherwise too close to tell if one is within that margin. Signs are counted likewise. A percentage is null where the mean size is within the margin. Agreement between methods doesn't show that they're right.", "quantities": [{"quantity": "the reaction's enthalpy at 298 K, in kJ/mol", "methods_and_checks": ["Single points, in Gaussian bases, on PBE0-D3(BJ) structures, with shared vibrational and spin–orbit terms. CCSD(T) is in a triple-zeta basis, with MP2's correction to quadruple zeta. A member may never have been made. The check that follows covers only the members that are marked as within it. On 16 measured enthalpies of reductive elimination (of H2, CH4, SiH4 or a halogen, mostly from groups 13 and 14), ωB97M-V is off by a mean of 11 kJ/mol (3.7%), and passes the marks that were set beforehand."], "members": [{"member": "ZnH(NiPr2)", "ωB97M-V": 73.1, "PBE0-D3(BJ)": 83.1, "r²SCAN-D4": 77.2, "ωB97M(2)": 78.6, "CCSD(T)": 79.3}, {"member": "SeH(NiPr2)", "ωB97M-V": 66.9, "PBE0-D3(BJ)": 76.1, "r²SCAN-D4": 66.4, "ωB97M(2)": 69.7, "CCSD(T)": 66.3}, {"member": "TeH(NiPr2)", "ωB97M-V": 65.4, "PBE0-D3(BJ)": 75.0, "r²SCAN-D4": 64.0, "ωB97M(2)": 68.4, "CCSD(T)": 64.9}], "agreement": {"margin": 4.0, "all methods": {"on_each_member's_sign": {"agree": 3, "disagree": 0}, "on_each_pair's_order": {"agree": 2, "disagree": 0, "too_close_to_tell": 1}}, "PBE0-D3(BJ) against ωB97M-V": {"on_each_member's_sign": {"agree": 3, "disagree": 0}, "on_each_pair's_order": {"agree": 2, "disagree": 0, "too_close_to_tell": 1}, "mean_difference": 9.6, "mean_absolute_difference_as_percent_of_the_mean_size": 14.0, "mean_absolute_difference_in_changes_between_members_as_percent_of_their_mean_size": 10.4}, "r²SCAN-D4 against ωB97M-V": {"on_each_member's_sign": {"agree": 3, "disagree": 0}, "on_each_pair's_order": {"agree": 2, "disagree": 0, "too_close_to_tell": 1}, "mean_difference": 0.733, "mean_absolute_difference_as_percent_of_the_mean_size": 2.9, "mean_absolute_difference_in_changes_between_members_as_percent_of_their_mean_size": 71.4}, "ωB97M(2) against ωB97M-V": {"on_each_member's_sign": {"agree": 3, "disagree": 0}, "on_each_pair's_order": {"agree": 2, "disagree": 0, "too_close_to_tell": 1}, "mean_difference": 3.77, "mean_absolute_difference_as_percent_of_the_mean_size": 5.5, "mean_absolute_difference_in_changes_between_members_as_percent_of_their_mean_size": 35.1}, "CCSD(T) against ωB97M-V": {"on_each_member's_sign": {"agree": 3, "disagree": 0}, "on_each_pair's_order": {"agree": 2, "disagree": 0, "too_close_to_tell": 1}, "mean_difference": 1.7, "mean_absolute_difference_as_percent_of_the_mean_size": 3.6, "mean_absolute_difference_in_changes_between_members_as_percent_of_their_mean_size": 88.3}}}, {"quantity": "the saddle point's enthalpy over the separate reactants at 298 K, in kJ/mol", "methods_and_checks": ["Single points, in Gaussian bases, on PBE0-D3(BJ) structures, with shared vibrational and spin–orbit terms. CCSD(T) is in a triple-zeta basis, with MP2's correction to quadruple zeta. A member may never have been made. The check that follows covers only the members that are marked as within it. A check on 9 measured activation energies (of β-hydride elimination from alkyls of B, Al and Ga, and of the decay of SiH4, Si2H6 and GeH4) missed its marks, as only 5 gave a saddle in PBE0. With ωB97M-V added for such saddles, 9 of the same cases give one, and ωB97M-V is off by a mean of 10 kJ/mol (6.3%), and most on Si2H6, whose saddle lies under its products. Its changes between like molecules are 83% off, and too few are clear for a verdict."], "members": [{"member": "ZnH(NiPr2)", "ωB97M-V": 262.5, "PBE0-D3(BJ)": 254.8, "r²SCAN-D4": 252.2, "ωB97M(2)": 265.6, "CCSD(T)": 261.0}, {"member": "SeH(NiPr2)", "ωB97M-V": 273.4, "PBE0-D3(BJ)": 252.9, "r²SCAN-D4": 231.6, "ωB97M(2)": 268.2, "CCSD(T)": 259.1}, {"member": "TeH(NiPr2)", "ωB97M-V": 273.1, "PBE0-D3(BJ)": 252.4, "r²SCAN-D4": 233.7, "ωB97M(2)": 268.9, "CCSD(T)": 260.4}], "agreement": {"margin": 4.0, "all methods": {"on_each_member's_sign": {"agree": 3, "disagree": 0}, "on_each_pair's_order": {"agree": 0, "disagree": 2, "too_close_to_tell": 1}}, "PBE0-D3(BJ) against ωB97M-V": {"on_each_member's_sign": {"agree": 3, "disagree": 0}, "on_each_pair's_order": {"agree": 0, "disagree": 0, "too_close_to_tell": 3}, "mean_difference": -16.3, "mean_absolute_difference_as_percent_of_the_mean_size": 6.0, "mean_absolute_difference_in_changes_between_members_as_percent_of_their_mean_size": 119.3}, "r²SCAN-D4 against ωB97M-V": {"on_each_member's_sign": {"agree": 3, "disagree": 0}, "on_each_pair's_order": {"agree": 0, "disagree": 2, "too_close_to_tell": 1}, "mean_difference": -30.5, "mean_absolute_difference_as_percent_of_the_mean_size": 11.3, "mean_absolute_difference_in_changes_between_members_as_percent_of_their_mean_size": 289.0}, "ωB97M(2) against ωB97M-V": {"on_each_member's_sign": {"agree": 3, "disagree": 0}, "on_each_pair's_order": {"agree": 0, "disagree": 0, "too_close_to_tell": 3}, "mean_difference": -2.1, "mean_absolute_difference_as_percent_of_the_mean_size": 1.5, "mean_absolute_difference_in_changes_between_members_as_percent_of_their_mean_size": 76.1}, "CCSD(T) against ωB97M-V": {"on_each_member's_sign": {"agree": 3, "disagree": 0}, "on_each_pair's_order": {"agree": 0, "disagree": 0, "too_close_to_tell": 3}, "mean_difference": -9.5, "mean_absolute_difference_as_percent_of_the_mean_size": 3.5, "mean_absolute_difference_in_changes_between_members_as_percent_of_their_mean_size": 117.4}}}]}